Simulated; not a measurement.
{"property": "hyperfine couplings of a paramagnetic defect, as ESR and ENDOR would see them", "host": "hafnon, HfSiO₄", "formula": "HfSiO4", "defect": "N on a site of O next to P on a site of Si", "symbol": "N_O–P_Si", "charge": 1, "spin_S": "1/2", "method": "Every coupling is calculated by DFT, and not measured, in the plane-wave PAW program VASP 6.6.1 (a patched build), with the tensors as in Szász, Hornos, Marsman and Gali (Phys. Rev. B 88, 075202). Each is under its method's name: the screened hybrid HSE06; DD-PBE0, an unscreened hybrid with a share of 1/ε∞ = 0.269 of exact exchange (with ε∞ from r²SCAN in our DFT code); the meta-GGA r²SCAN; or the GGA PBEsol. With less exact exchange a trapped carrier tends to spread further. The cell has 180 sites, on r²SCAN's lattice from our DFT code, with the Γ point alone, a cutoff of 400 eV and the PAW files Hf_sv, N, O, P_GW and Si_GW. The starting structure and the spin came from an earlier search over sites, shapes and spins, in r²SCAN and HSE06 in our DFT code. HSE06 relaxed it at that spin, aiming at forces under 0.05 eV/Å. Each method was then made self-consistent at that one structure and spin, from HSE06's orbitals. The contact term includes VASP's perturbative term for the core's polarisation at N and O, which VASP finds with a GGA's potential in every method. It leaves out the frozen core's polarisation at Hf, P and Si. No quadrupole coupling is given for Hf, as the field gradient there depends too much on the PAW file or on spin–orbit coupling. The calculation is scalar-relativistic, with no spin–orbit coupling, and so has no g shift and no orbital term. It has no vibrations either. Nuclear spins, moments and abundances are from EasySpin's table, after Stone (IAEA INDC(NDS)-0658 and 0650).", "lab_check": "For nuclei other than transition-metal guests' own, the method passed its check against 73 measured couplings of 45 centres: HSE06's median error in a coupling's size was 7%, with 65 within 30%. DD-PBE0's was 7%, r²SCAN's 10% and PBEsol's 19%. HSE06's median error in 16 measured quadrupole couplings' sizes was 8%, and 58 of 71 centres had the point group of their source's model. Signs weren't checked, and many of the measured values were read from abstracts or from others' tables. Another 8 measured centres have no finished calculation.", "known_error": "In tests in HSE06 on a few centres, the largest coupling of the atom with the most spin changed by up to 7% in a cell twice as large (5 centres, in SiC, AlN, Si₃N₄ and HfO₂), by up to 3% with a higher cutoff and finer grids (9 centres), and by under 1% when relaxed further (10). In the first two of those tests, weaker couplings changed by up to 11% and 6%. All of those were at the Γ point. For five more centres in smaller cells of InGaZnO₄, In₂O₃ and ZnO, three of them at a mean-value point, the higher cutoff and finer grids changed none by over 4%. In narrower gaps the spin reaches further, and the errors are larger: for Se⁺ in Si, in PBEsol, 512 sites on a mesh changed the nearest Si's coupling by about 20%, and a weaker one by over a factor of two. Each PAW file was tested on a few small radicals or free ions, against all-electron X2C in PySCF in the same functional, with the coupling's operator by our own code. Each isotope below has VASP's error in a for the worst test with s-like spin, and for the worst with pure p or d spin, whose a comes from polarisation alone, where there was such a test. Those errors are percentages of the all-electron HSE06 value, and a positive one lies on the side away from zero. With p or d spin, much of r²SCAN's and PBEsol's difference from HSE06 in a is this error in the core's treatment, so b and the atoms' spins compare the functionals more fairly. The field gradients weren't tested in that way. Quadrupole couplings of B, Zn, Ga, Ge and In may be somewhat off. Searching 61 defects again, with three times the random moves, found a lower state at 7 of their 183 stable charges (4%).", "definitions": "Couplings are for H = S·A·I, with the state's whole spin S, and include the sign of the isotope's magnetic moment. The isotropic part a is the contact term. The axial part b is half of the dipolar principal value of largest size, so an axial tensor has a + 2b along its axis and a − b across it. At g = 2, 28.0 MHz splits a line by 1 mT. Vzz is the electric field gradient's principal value of largest size, and η is |Vxx − Vyy|/|Vzz|. In the methods other than HSE06, b and Vzz are from the principal values whose axes lie nearest to HSE06's. An atom's spin is the net spin, in electrons, of all the space that is nearer to it than to any other atom, so a vacancy's is shared among its neighbours. The parts by angular momentum are those within its PAW sphere, which misses much of a diffuse orbital and can take in some of a neighbour's. Places are in Å from the defect's middle. They and the axes are in the Cartesian frame of the primitive cell below. A small v is a vacancy.", "structure_in_HSE06": {"in_words": "One P lies on a 4-fold site of Si, with 3 O at 1.54 Å and 1 N at 1.63 Å. One N lies on a 3-fold site of O, with 1 P at 1.63 Å, 2 Hf at 2.24 to 2.32 Å and 8 O at 2.42 to 2.84 Å. Those two atoms are 1.63 Å apart.", "atoms_as_element_x_y_z_spin": ["P 0.00 0.62 -0.53 0.01", "N 0.00 -0.62 0.53 0.84", "O 0.00 1.80 0.46 0.02", "O 1.18 0.60 -1.51 0.03", "O -1.18 0.60 -1.51 0.03", "Hf 0.00 -2.81 0.99 -0.01", "Hf 0.00 0.55 2.53 -0.01", "O 0.00 -1.53 2.89 0.00", "O -2.05 0.55 2.04 0.02", "O 2.05 0.56 2.04 0.02", "O -1.21 -2.75 -0.91 0.01", "O 1.22 -2.75 -0.91 0.01"]}, "spin_on_all_atoms_by_element": {"HSE06": {"Hf": -0.01, "N": 0.84, "O": 0.16, "P": 0.01, "Si": 0.0}, "DD-PBE0": {"Hf": -0.01, "N": 0.84, "O": 0.16, "P": 0.01, "Si": 0.0}, "r²SCAN": {"Hf": -0.02, "N": 0.81, "O": 0.2, "P": 0.01, "Si": 0.0}, "PBEsol": {"Hf": -0.01, "N": 0.73, "O": 0.27, "P": 0.01, "Si": 0.0}}, "isotopes": {"¹⁴N": {"I": "1", "γ/2π_MHz/T": 3.078, "Q_barn": 0.02044, "natural_abundance_percent": 99.632, "tests_on_radicals": {"with s-like spin": {"all_electron_a_in_HSE06_MHz": 127, "VASP's_error_percent": {"HSE06": 2, "r²SCAN": 13, "PBEsol": 5}}, "with pure p spin": {"all_electron_a_in_HSE06_MHz": 26.2, "VASP's_error_percent": {"HSE06": 6, "r²SCAN": 67, "PBEsol": 22}}, "VASP's_error_in_b_in_HSE06_percent": 3}}, "³¹P": {"I": "1/2", "γ/2π_MHz/T": 17.251, "natural_abundance_percent": 100.0, "tests_on_radicals": {"with s-like spin": {"all_electron_a_in_HSE06_MHz": 1159, "VASP's_error_percent": {"HSE06": 2, "r²SCAN": -4, "PBEsol": 3}}, "with pure p spin": {"all_electron_a_in_HSE06_MHz": 131, "VASP's_error_percent": {"HSE06": 14, "r²SCAN": -21, "PBEsol": 31}}, "VASP's_error_in_b_in_HSE06_percent": -1}}, "¹⁷⁷Hf": {"I": "7/2", "γ/2π_MHz/T": 1.728, "Q_barn": 3.37, "natural_abundance_percent": 18.6, "tests_on_radicals": {"with pure d spin": "none", "with s-like spin": {"all_electron_a_in_HSE06_MHz": 511, "VASP's_error_percent": {"HSE06": 10, "r²SCAN": 10, "PBEsol": 12}}, "VASP's_error_in_b_in_HSE06_percent": -7}}, "¹⁷O": {"I": "5/2", "γ/2π_MHz/T": -5.774, "Q_barn": -0.0256, "natural_abundance_percent": 0.038, "tests_on_radicals": {"with s-like spin": {"all_electron_a_in_HSE06_MHz": -275, "VASP's_error_percent": {"HSE06": 3, "r²SCAN": 15, "PBEsol": 6}}, "with pure p spin": {"all_electron_a_in_HSE06_MHz": -58.8, "VASP's_error_percent": {"HSE06": 5, "r²SCAN": 69, "PBEsol": 19}}, "VASP's_error_in_b_in_HSE06_percent": 2}}, "²⁹Si": {"I": "1/2", "γ/2π_MHz/T": -8.465, "natural_abundance_percent": 4.6832, "tests_on_radicals": {"with s-like spin": {"all_electron_a_in_HSE06_MHz": -416, "VASP's_error_percent": {"HSE06": 1, "r²SCAN": -5, "PBEsol": 2}}, "with pure p spin": {"all_electron_a_in_HSE06_MHz": -145, "VASP's_error_percent": {"HSE06": 3, "r²SCAN": -15, "PBEsol": 8}}, "VASP's_error_in_b_in_HSE06_percent": -1}}}, "about_the_shells": "No symmetry was imposed on the runs. The approximate point group has those of the crystal's operations that keep the nearby atoms within 0.07 Å (0.2 Å in a flexible network, if its bonds match), and the main spins and their couplings within 15%, in HSE06 or on a mesh if one was run. Spins and tensors are averaged over it, since the supercell and its k-point often have less symmetry than the defect. Where they split like nuclei by more than that, the group found is too low. A shell is the nuclei of one element that lie about as far from the defect's middle and whose principal values match within about 5% of the largest, by symmetry or by chance. Its values are their mean, and its place, neighbours and axis are those of one of them. Only the defect's own atoms, those with the most spin and the most strongly coupled are given, and none that lies nearly as close to the defect's image in the next cell. The values are for one frozen structure, whose spin can be gathered on fewer atoms than ESR finds. A real centre that hops or tunnels between like distortions shows their average, and one on another of the host's sites may differ.", "approximate_point_group": "Cs", "shells": [{"nucleus": "¹⁴N", "count": 1, "role": "the defect's own and the one with the most spin in HSE06", "place_Å": "0.00 -0.62 0.53", "neighbours": "1 P at 1.63 Å and 2 Hf at 2.24 to 2.32 Å", "spin_on_each_atom": {"HSE06": 0.838, "DD-PBE0": 0.844, "r²SCAN": 0.81, "PBEsol": 0.729}, "spin_in_its_sphere_in_HSE06": {"s": 0.019, "p": 0.532}, "isotropic_a_MHz": {"HSE06": 24.7, "DD-PBE0": 25.0, "r²SCAN": 49.0, "PBEsol": 17.6}, "core's_part_of_a_in_HSE06_MHz": -38.3, "axial_b_MHz": {"HSE06": 38.7, "DD-PBE0": 38.9, "r²SCAN": 38.2, "PBEsol": 33.6}, "principal_values_in_HSE06_MHz": [102, -14.8, -13.3], "axis_of_b_in_HSE06": "1.00 0.00 0.00", "quadrupole_coupling_eQVzz/h_MHz": {"HSE06": 5.41, "DD-PBE0": 5.45, "r²SCAN": 5.23, "PBEsol": 4.68}, "η_in_HSE06": 0.73}, {"nucleus": "³¹P", "count": 1, "role": "the defect's own", "place_Å": "0.00 0.62 -0.53", "from_the_nearest_atom_with_the_most_spin_Å": 1.63, "neighbours": "3 O at 1.54 Å and 1 N at 1.63 Å", "spin_on_each_atom": {"HSE06": 0.014, "DD-PBE0": 0.014, "r²SCAN": 0.009, "PBEsol": 0.013}, "spin_in_its_sphere_in_HSE06": {"s": -0.004, "p": -0.009, "d": 0.016}, "isotropic_a_MHz": {"HSE06": -88.2, "DD-PBE0": -89.0, "r²SCAN": -84.0, "PBEsol": -77.3}, "axial_b_MHz": {"HSE06": -2.19, "DD-PBE0": -2.2, "r²SCAN": -2.09, "PBEsol": -2.15}, "principal_values_in_HSE06_MHz": [-92.6, -86.3, -85.7], "axis_of_b_in_HSE06": "0.00 0.96 0.27"}, {"nucleus": "¹⁷⁷Hf", "count": 1, "place_Å": "0.00 -2.81 0.99", "from_the_nearest_atom_with_the_most_spin_Å": 2.24, "neighbours": "7 O at 2.07 to 2.29 Å and 1 N at 2.24 Å", "spin_on_each_atom": {"HSE06": -0.005, "DD-PBE0": -0.005, "r²SCAN": -0.007, "PBEsol": -0.005}, "spin_in_its_sphere_in_HSE06": {"p": -0.001, "d": -0.006}, "isotropic_a_MHz": {"HSE06": -18.6, "DD-PBE0": -18.8, "r²SCAN": -20.6, "PBEsol": -15.7}, "axial_b_MHz": {"HSE06": -1.13, "DD-PBE0": -1.16, "r²SCAN": -1.23, "PBEsol": -0.87}, "principal_values_in_HSE06_MHz": [-20.8, -17.8, -17.1], "axis_of_b_in_HSE06": "0.00 0.97 -0.24"}, {"nucleus": "¹⁷⁷Hf", "count": 1, "place_Å": "0.00 0.55 2.53", "from_the_nearest_atom_with_the_most_spin_Å": 2.32, "neighbours": "7 O at 2.11 to 2.42 Å and 1 N at 2.32 Å", "spin_on_each_atom": {"HSE06": -0.01, "DD-PBE0": -0.01, "r²SCAN": -0.011, "PBEsol": -0.01}, "spin_in_its_sphere_in_HSE06": {"p": -0.001, "d": -0.01}, "isotropic_a_MHz": {"HSE06": -14.7, "DD-PBE0": -14.9, "r²SCAN": -15.1, "PBEsol": -12.9}, "axial_b_MHz": {"HSE06": -0.58, "DD-PBE0": -0.6, "r²SCAN": -0.61, "PBEsol": -0.53}, "principal_values_in_HSE06_MHz": [-15.9, -14.4, -13.9], "axis_of_b_in_HSE06": "0.00 0.53 0.85"}, {"nucleus": "¹⁷O", "count": 2, "place_Å": "-2.05 0.55 2.04", "from_the_nearest_atom_with_the_most_spin_Å": 2.8, "neighbours": "1 Si at 1.63 Å and 2 Hf at 2.11 to 2.31 Å", "spin_on_each_atom": {"HSE06": 0.023, "DD-PBE0": 0.022, "r²SCAN": 0.027, "PBEsol": 0.034}, "spin_in_its_sphere_in_HSE06": {"s": 0.001, "p": 0.019}, "isotropic_a_MHz": {"HSE06": -7.26, "DD-PBE0": -7.33, "r²SCAN": -8.41, "PBEsol": -5.96}, "core's_part_of_a_in_HSE06_MHz": 3.14, "axial_b_MHz": {"HSE06": -4.13, "DD-PBE0": -4.03, "r²SCAN": -4.83, "PBEsol": -5.63}, "principal_values_in_HSE06_MHz": [-15.5, -3.2, -3.07], "axis_of_b_in_HSE06": "0.62 -0.55 -0.55", "quadrupole_coupling_eQVzz/h_MHz": {"HSE06": -2.81, "DD-PBE0": -2.82, "r²SCAN": -2.59, "PBEsol": -2.46}, "η_in_HSE06": 0.99}, {"nucleus": "¹⁷O", "count": 2, "place_Å": "1.18 0.60 -1.51", "from_the_nearest_atom_with_the_most_spin_Å": 2.66, "neighbours": "1 P at 1.54 Å and 2 Hf at 2.21 to 2.36 Å", "spin_on_each_atom": {"HSE06": 0.026, "DD-PBE0": 0.026, "r²SCAN": 0.031, "PBEsol": 0.037}, "spin_in_its_sphere_in_HSE06": {"s": 0.001, "p": 0.024}, "isotropic_a_MHz": {"HSE06": -2.88, "DD-PBE0": -2.99, "r²SCAN": -3.98, "PBEsol": -1.5}, "core's_part_of_a_in_HSE06_MHz": 4.05, "axial_b_MHz": {"HSE06": -5.34, "DD-PBE0": -5.24, "r²SCAN": -6.11, "PBEsol": -6.68}, "principal_values_in_HSE06_MHz": [-13.6, 2.58, 2.34], "axis_of_b_in_HSE06": "0.00 -0.64 0.77", "quadrupole_coupling_eQVzz/h_MHz": {"HSE06": -5.42, "DD-PBE0": -5.45, "r²SCAN": -5.21, "PBEsol": -4.85}, "η_in_HSE06": 0.42}, {"nucleus": "¹⁷O", "count": 1, "place_Å": "0.00 1.80 0.46", "from_the_nearest_atom_with_the_most_spin_Å": 2.42, "neighbours": "1 P at 1.54 Å and 2 Hf at 2.18 to 2.42 Å", "spin_on_each_atom": {"HSE06": 0.018, "DD-PBE0": 0.018, "r²SCAN": 0.021, "PBEsol": 0.028}, "spin_in_its_sphere_in_HSE06": {"p": 0.017}, "isotropic_a_MHz": {"HSE06": 0.4, "DD-PBE0": 0.4, "r²SCAN": -0.17, "PBEsol": 1.15}, "core's_part_of_a_in_HSE06_MHz": 2.83, "axial_b_MHz": {"HSE06": -3.57, "DD-PBE0": -3.49, "r²SCAN": -3.99, "PBEsol": -4.79}, "principal_values_in_HSE06_MHz": [-6.74, 4.21, 3.74], "axis_of_b_in_HSE06": "1.00 0.00 0.00", "quadrupole_coupling_eQVzz/h_MHz": {"HSE06": -5.4, "DD-PBE0": -5.42, "r²SCAN": -5.21, "PBEsol": -4.91}, "η_in_HSE06": 0.14}, {"nucleus": "²⁹Si", "count": 1, "place_Å": "0.01 -2.74 3.98", "from_the_nearest_atom_with_the_most_spin_Å": 4.05, "neighbours": "4 O at 1.62 to 1.63 Å", "spin_on_each_atom": {"HSE06": 0.0, "DD-PBE0": 0.0, "r²SCAN": 0.0, "PBEsol": 0.0}, "isotropic_a_MHz": {"HSE06": 1.05, "DD-PBE0": 1.07, "r²SCAN": 1.27, "PBEsol": 1.05}, "axial_b_MHz": {"HSE06": -0.19, "DD-PBE0": -0.19, "r²SCAN": -0.18, "PBEsol": -0.17}, "principal_values_in_HSE06_MHz": [1.28, 1.2, 0.67], "axis_of_b_in_HSE06": "0.00 -0.48 0.88"}], "agreement_between_methods": {"about": "Each is against HSE06. The overlap is 1 − Σ|s − s′|/Σ(|s| + |s′|) over all atoms, and is 1 where their spins are the same. The counts and the mean are over the shells above that have a principal value of 5 MHz or more in HSE06, and the mean is of the changes' sizes, in the principal value whose axis lies nearest to that of HSE06's largest. DD-PBE0 has nearly HSE06's share of exact exchange in this host, so their agreement is little test.", "DD-PBE0": {"overlap_of_the_atoms'_spins": 0.99, "shells_with_the_same_sign_of_a": "7 of 7", "same_strongest_shell": true, "mean_change_in_the_largest_principal_value_percent": 1}, "r²SCAN": {"overlap_of_the_atoms'_spins": 0.96, "shells_with_the_same_sign_of_a": "6 of 7", "same_strongest_shell": true, "mean_change_in_the_largest_principal_value_percent": 14}, "PBEsol": {"overlap_of_the_atoms'_spins": 0.89, "shells_with_the_same_sign_of_a": "7 of 7", "same_strongest_shell": true, "mean_change_in_the_largest_principal_value_percent": 15}}, "host_crystal": {"space_group": "I4_1/amd", "primitive_cell_Å": ["3.2906 3.2906 2.9854", "-3.2906 -3.2906 2.9854", "3.2906 -3.2906 -2.9854"], "supercell_matrix": [[3, 1, 1], [-1, 0, 2], [-2, -3, -2]], "nearest_image_Å": 13.7}, "run_times": ["a rough start in PBEsol or PBEsol+U, an HSE06 relaxation, and the couplings in HSE06 and then in the three other methods, in VASP (180 atoms): 11,653 s on 16 vCPUs (Intel Xeon)."]}